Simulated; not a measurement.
{"formula": "La3RhCu", "space_group": "P2_1/c", "property": "relaxed structure and formation energy", "method": {"name": "r²SCAN", "program": "dft", "known_error": "On alloys and other crystals with few anions or none in our tests, it missed measured formation enthalpies by 0.05 eV per atom and volumes by 1.5% on average. Its competing phases and elements may have used any of our builds. Put on one zero, their energies agreed within 0.13 meV per atom in nine of ten, but about one magnetic run in fifty ended in another state."}, "notes": ["The hull is built from a list of measured and predicted phases of these elements, in the same method. Most of those were relaxed by a learned potential and then loosely by DFT, which in a few left the potential's cell as it was.", "In our tests the cohesive energies of 22 transition metals missed by 0.4 eV per atom on average, and a compound carries its elements' errors in proportion.", "The states at the Fermi level are averaged over about 0.1 eV.", "A label such as La1 counts that element's sites, in the structure's order.", "The formation energy is relative to double hcp La, fcc Rh and fcc Cu.", "Our list of phases has no other structure of this formula, so none was compared."], "structure": {"cell": {"a": 9.079, "b": 7.444, "c": 8.599, "beta": 105.81}, "sites": [["La", "4e", 0.0461, 0.0105, 0.2271], ["La", "4e", 0.2919, 0.6515, 0.1139], ["La", "4e", 0.3438, 0.1741, 1.0023], ["Rh", "4e", 0.0623, 0.1935, 0.5205], ["Cu", "4e", 0.4179, 0.5378, 0.8441]], "relaxed_in": "r²SCAN", "before_relaxation": {"source": "a calculated one from the Alexandria database", "space_group": "P2_1/c", "cell": {"a": 9.108, "b": 7.468, "c": 8.612, "beta": 105.98}, "sites": [["La", "4e", 0.0457, 0.01, 0.2243], ["La", "4e", 0.2888, 0.6524, 0.112], ["La", "4e", 0.3463, 0.1741, 0.9986], ["Rh", "4e", 0.0652, 0.1913, 0.5221], ["Cu", "4e", 0.4169, 0.5371, 0.84]]}}, "values": {"formation_energy_eV_per_atom": -0.407, "energy_above_hull_meV_per_atom": 34, "cohesive_energy_eV_per_atom": 4.63, "band_gap_eV": 0.0, "states_at_fermi_level_per_eV_per_atom": 0.82, "unenhanced_sommerfeld_coefficient_mJ_per_K2_per_mol_of_atoms": 1.94, "density_g_per_cm3": 6.93, "volume_Å3_per_atom": 27.96, "magnetic_order": "none", "dimensions_of_bonding": 3, "is_polar": false, "nearest_neighbours_Å": {"Cu–Cu": 2.75, "La–Rh": 2.78, "La–Cu": 2.92}, "neighbours": {"La1": "4 Rh at 2.84 to 3.15 Å, 1 Cu at 3.27 Å and 9 La at 3.67 to 3.92 Å", "La2": "3 Cu (1 at 2.92, 1 at 2.97 and 1 at 3.06 Å), 2 Rh at 3.12 and 3.27 Å and 8 La at 3.67 to 4.06 Å", "La3": "1 Rh at 2.78 Å, 3 Cu (1 at 3.08, 1 at 3.18 and 1 at 3.24 Å) and 9 La at 3.74 to 4.06 Å", "Rh": "7 La at 2.78 to 3.27 Å and 1 Rh at 3.08 Å", "Cu": "1 Cu at 2.75 Å and 7 La at 2.92 to 3.27 Å"}, "lowest_mixture_of_other_formulas": [{"formula": "La7Rh3", "space_group": "P6_3mc", "share_of_atoms": 0.667, "formation_energy_eV_per_atom": -0.572, "structure_is_from": "the Materials Project"}, {"formula": "LaCu2", "space_group": "P6/mmm", "share_of_atoms": 0.2, "formation_energy_eV_per_atom": -0.195, "structure_is_from": "the Materials Project"}, {"formula": "LaCu", "space_group": "Pnma", "share_of_atoms": 0.133, "formation_energy_eV_per_atom": -0.162, "structure_is_from": "the Materials Project"}], "energy_above_that_mixture_meV_per_atom": 34}, "notes_on_the_results": {"notes": ["DFT reaches this structure both by itself and after a learned potential has taken the relaxation's first steps. No distortion of lower symmetry was looked for, except any that an order of spins or orbitals brings, so the crystal may be unstable against one.", "No lower state came from starting with parallel or opposed spins."]}, "run_times": {"relaxation_and_ground_state": ["The learned potential PET-MAD, first guess at the structure, which DFT may not use (20 atoms): 15 s on 4 vCPUs (AMD EPYC).", "r²SCAN single point, 23 runs (20 atoms): from 9 s (60 k-points, light settings) to 91 s (60 k-points, spin-polarised, light settings) on 16 vCPUs, summing to 19 min.", "r²SCAN relaxation, 3 runs (20 atoms): from 14 s (24 k-points, 4 steps) to 4.6 min (72 k-points, spin-polarised, 8 steps) on 16 vCPUs (Intel Xeon), summing to 5.6 min.", "r²SCAN single point with band energies (20 atoms, 90 k-points, bands at 160 k-points): 1.9 min on 16 vCPUs (Intel Xeon).", "Together these used 7.0 vCPU-hours."]}}